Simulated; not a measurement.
{"formula": "KGaBr4", "space_group": "R3c", "property": "surface energy and band edges", "of": {"face": "(1 1 -2 0)", "termination": "2 Br, with Br at 0.16 Å beneath it as cut"}, "method": {"name": "r²SCAN+rVV10 on a slab, with HSE06 for the band edges that are marked so", "program": "dft", "known_error": "In our tests on ten faces, ionisation energies were on average 0.4 eV off in HSE06 and 0.8 in r²SCAN, and up to 1.1 and 1.7 too low (MgO), and seven faces' affinities 0.3 and 0.4 eV off on average, and up to 0.9 and 1.2; the surface energy is untested."}, "notes": ["The cut breaks 5.5 K–Br (3.30 to 3.48 Å) bonds per nm², for the two new faces together.", "The slab is bare and stoichiometric. A learned potential (PET-OMat) chose its cut and starting positions, from which r²SCAN+rVV10 relaxed it, with its middle held. A reconstruction may have been missed.", "The remaining notes are on the crystal's structure and ground state.", "The gap of a halide in r²SCAN+rVV10 is typically 25 to 35% too narrow, by our tests."], "structure": {"cell": {"a": 21.705, "c": 8.762}, "sites": [["K", "18b", 0.0077, 0.2116, 0], ["Ga", "18b", 0.0114, 0.2015, 0.517], ["Br", "18b", 0.0352, 0.12, 0.3968], ["Br", "18b", 0.0485, 0.4905, 0.3282], ["Br", "18b", 0.0662, 0.3884, 1.0015], ["Br", "18b", 0.1933, 0.4414, 0.3487]], "relaxed_in": "r²SCAN+rVV10", "starting_structure": "a calculated one from the Materials Project", "slab": {"atoms": 72, "thickness_A": 21.7, "surface_cell": {"a": 8.76, "b": 12.87, "gamma": 76.9}}}, "values": {"surface_energy_J_per_m2": 0.12, "ionisation_energy_eV": 7.51, "electron_affinity_eV": 3.34, "ionisation_energy_hse06_eV": 7.99, "electron_affinity_hse06_eV": 3.08, "gap_at_face_eV": 4.17, "tensile_surface_stress_averaged_over_directions_N_per_m": 0.1, "outer_atoms_move_out_from_slab_middle_A": {"Br": 0.14}}, "ground_state": {"method": "r²SCAN+rVV10", "program": "dft", "energy_above_hull_meV_per_atom": 0, "magnetic_order": "none"}, "notes_on_the_results": {"notes": ["Another cut of this face gives 0.13 J/m²."]}, "run_times": {"this_property": ["The learned potential PET-OMat, first guess at the structure, which DFT may not use (36 atoms): 12 s on 4 vCPUs (AMD EPYC).", "The learned potential PET-OMat, screening and relaxations of candidate slabs, 5 runs: from 79 s (at most 128 atoms, 1 face) to 7.5 min (at most 128 atoms, 12 faces) on 16 vCPUs (AMD EPYC), summing to 16 min.", "r²SCAN+rVV10 relaxation in a fixed cell, 2 runs (36 atoms, 4 k-points, cell with vacuum): 2.1 min (6 steps) and 2.1 min (5 steps) on 4 vCPUs (Intel Xeon 6975P-C).", "r²SCAN+rVV10 relaxation in a fixed cell, 4 runs (cell with vacuum): from 31 s (72 atoms, 4 k-points, 4 steps) to 5.0 min (180 atoms, 2 k-points, 7 steps) on 16 vCPUs (AMD EPYC), summing to 8.1 min.", "r²SCAN+rVV10 relaxation in a fixed cell, 2 runs (2 k-points, cell with vacuum): 5 s (72 atoms, 5 steps) and 8 s (108 atoms, 6 steps) on one H100 GPU.", "r²SCAN+rVV10 single point, 9 runs: from 17 s (36 atoms, 2 k-points, cell with vacuum) to 4.2 min (36 atoms, 18 k-points) on 4 vCPUs, summing to 11 min.", "r²SCAN+rVV10 single point, 4 runs (cell with vacuum): from 37 s (72 atoms, 6 k-points) to 2.6 min (180 atoms, 3 k-points) on 16 vCPUs, summing to 5.9 min.", "r²SCAN+rVV10 single point, 6 runs (cell with vacuum): from 4 s (72 atoms, 3 k-points) to 8 s (180 atoms, 3 k-points) on one H100 GPU, summing to 32 s.", "r²SCAN+rVV10 single point with band energies, 3 runs (cell with vacuum): from 1.8 min (72 atoms, 6 k-points, bands at 17 k-points) to 14 min (180 atoms, 3 k-points, bands at 11 k-points) on 16 vCPUs (AMD EPYC), summing to 17 min.", "r²SCAN+rVV10 single point with band energies, 2 runs (36 atoms, bands at 1 k-point): 17 s (5 k-points) and 35 s (7 k-points) on 4 vCPUs.", "HSE06 single point (36 atoms, 5 k-points): 30 s on 32 vCPUs (AMD EPYC).", "HSE06 single point, 2 runs (36 atoms, 2 k-points, cell with vacuum): 40 to 51 s each on 16 vCPUs.", "Together these used 14 vCPU-hours and 45 s of an H100.", "These runs were for 7 cuts of its faces together."]}}